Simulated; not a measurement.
{"formula": "LaNi2Al9", "space_group": "I4_1/amd", "property": "Bader charges", "method": {"name": "r²SCAN, with Bader's analysis of the density", "program": "our DFT code", "known_error": "In our tests on over 100 crystals, our DFT code's and VASP's mean charges of an element differed by 0.01 e in the median, and by about 0.3 e at most, in perchlorates, where our DFT code's match a calculation with all the electrons."}, "notes": ["Sites are numbered by element in the order of the structure's list, and are given only where an element's atoms differ by 0.05 e or more.", "A Bader charge is not an oxidation state: in a salt it's usually smaller, and in an alloy it also counts how the atoms share the space.", "Our own script averages the atoms' charges, and gives any maximum of the density on a bond between two like atoms of a non-metal or metalloid to those atoms.", "Electrons between the atoms, as in an electride, count as an atom's unless the density has a maximum there."], "values": {"mean_charges_e": {"La": 1.31, "Ni": -2.72, "Al": 0.46}, "charges_of_unlike_sites_e": {"Al1": 0.76, "Al2": 0.42}, "mean_basin_volumes_Å3": {"La": 22.4, "Ni": 23.4, "Al": 13.8}}, "structure": {"origin_choice": 2, "cell": {"a": 10.541, "c": 6.978}, "sites": [["La", "4a", 0, 0.75, 0.125], ["Ni", "8d", 0, 0, 0.5], ["Al", "4b", 0, 0.25, 0.375], ["Al", "32i", 0.1232, 0.051, 0.1905]], "relaxed_in": "r²SCAN", "starting_structure": "a calculated one from the Alexandria database"}, "ground_state": {"method": "r²SCAN", "program": "our DFT code", "energy_above_hull_meV_per_atom": 29, "magnetic_order": "none"}, "run_times": {"this_property": ["Our DFT code, r²SCAN single point with Bader charges (24 atoms, 256 k-points): 37 s on 16 vCPUs (AMD EPYC)."]}}